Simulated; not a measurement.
{"material": "amorphous Zr₀.₇Si₀.₃O₁.₄₅N₀.₃₆ on GaN", "family": "amorphous insulators on GaN and silicon carbide", "design": {"channel": "GaN", "host": "Zr", "guest": "Si", "share": 0.3, "nitrogen": 0.2}, "what": "one cell of amorphous Zr₀.₇Si₀.₃O₁.₄₅N₀.₃₆", "formula": "Zr26N14O53Si11", "method": "Quenched from the melt with the learned potential PET-MAD, which also gave the vibrations, and relaxed with its cell in r²SCAN (our DFT code). The gap with vibrations is from one snapshot, so its difference from the gap at rest is noisy. A gap is at Γ. It passes over one filled level for every 20 anions, and up to as many empty ones that are spread over fewer than ten atoms. The optical permittivity is from r²SCAN in VASP.", "check_against_measurements": {"summary": "Barriers for holes were compared with 18 photoemission values from three groups, mostly of simple oxides on GaN. A change of insulator within one group's values was 0.63 eV off, against 1.03 eV for predicting no change, but among the metal oxides alone it was hardly better than predicting no change. Barriers for electrons failed the same check (1.6 eV off, no better than no change), and oxynitrides, the interface's own dipole and the other properties are unchecked.", "properties": {"barrier for holes": {"bar": "missed, with an error in a change of 0.63 eV, where 0.5 was allowed and predicting no change gives 1.03", "least_change_taken_as_resolved": "0.65 eV"}}, "failed": {"barrier for electrons": "an error in a change of 1.63 eV, against a bar of 0.50 and 1.60 for predicting no change"}}, "known_limit": "Against 12 measured cases on GaN and SiC, ten of this method's conduction edges were within about 0.8 eV, as often high as low. MgO's was about 3 eV too low, and that of an oxide of Al and Ti 1.5 eV too high. So a change in the barrier for electrons between insulators was no better than predicting none.", "caveats": ["By our own rule, a cell is partly crystallised if its cations' strongest Bragg peak is over half a perfect crystal's. Glassy ones have 0.15 to 0.4 of it, and some lie between.", "The hybrid's gaps of these glasses can miss those of real films by about 2 eV either way. Silica's is 9.9 eV against a measured 8.9 (Afanas'ev and Stesmans, 2000), and MgO's barriers on GaN are 2.3 eV for holes and 0.1 for electrons, against a measured 1.2 and 2.8 (Supardan and colleagues, 2019)."], "quench_ps": 14.4, "partly_crystallised": false, "density_g_cm3": 4.563, "optical_permittivity_zz": 4.476, "gap_ev": {"r2scan": 3.518, "hse06": 4.416, "dielectric_dependent_pbe0": 4.948, "dielectric_dependent_pbe0_with_vibrations": 4.825}, "cations": {"Si": {"anions_around": 4.0, "median_bond_angstrom": 1.663}, "Zr": {"anions_around": 6.538, "median_bond_angstrom": 2.17}}, "largest_force_left_ev_angstrom": 0.04, "structure_from_learned_potential": {"lattice_angstrom": [[11.112, 0.0, 0.0], [0.0, 11.112, 0.0], [0.0, 0.0, 11.112]], "sites_fractional": [["O", 0.6068, 0.1907, 0.5866], ["Si", 0.5099, 0.4224, 0.6432], ["Zr", 0.9915, 0.9391, 0.6521], ["O", 0.3449, 0.8311, 0.1657], ["Si", 0.6809, 0.9189, 0.7063], ["O", 0.8202, 0.429, 0.0181], ["O", 0.2914, 0.956, 0.8544], ["Si", 0.4971, 0.3845, 0.0188], ["O", 0.1716, 0.8865, 0.6401], ["O", 0.4285, 0.3048, 0.6698], ["Zr", 0.0989, 0.8226, 0.1189], ["O", 0.1745, 0.4125, 0.6342], ["N", 0.6775, 0.0374, 0.8035], ["O", 0.7497, 0.8372, 0.9769], ["Zr", 0.8004, 0.7111, 0.4792], ["Zr", 0.9646, 0.5407, 0.0526], ["O", 0.4003, 0.9749, 0.6296], ["O", 0.7158, 0.8484, 0.3544], ["Zr", 0.245, 0.0109, 0.5032], ["O", 0.2012, 0.7542, 0.9778], ["O", 0.5653, 0.3391, 0.9018], ["Zr", 0.3076, 0.0964, 0.9914], ["O", 0.2248, 0.3316, 0.1722], ["O", 0.0181, 0.8356, 0.8156], ["N", 0.5668, 0.0495, 0.3503], ["O", 0.9232, 0.574, 0.8715], ["O", 0.3876, 0.6108, 0.2237], ["O", 0.4224, 0.2648, 0.0712], ["O", 0.921, 0.2883, 0.431], ["O", 0.0322, 0.2877, 0.0721], ["Zr", 0.7325, 0.4631, 0.2136], ["Zr", 0.3282, 0.6404, 0.0651], ["Zr", 0.0336, 0.6018, 0.3465], ["O", 0.6573, 0.5732, 0.3534], ["O", 0.4247, 0.5262, 0.7008], ["N", 0.62, 0.6741, 0.569], ["O", 0.4301, 0.3158, 0.3052], ["Zr", 0.2951, 0.7322, 0.3228], ["O", 0.9086, 0.0853, 0.7181], ["Zr", 0.5874, 0.2121, 0.7617], ["O", 0.9106, 0.7405, 0.3053], ["O", 0.1826, 0.6622, 0.4595], ["N", 0.1506, 0.6696, 0.2057], ["N", 0.3229, 0.1057, 0.2002], ["O", 0.4719, 0.7294, 0.9521], ["Zr", 0.5747, 0.8889, 0.9526], ["Si", 0.3527, 0.2588, 0.2024], ["O", 0.7035, 0.6179, 0.8361], ["Zr", 0.2591, 0.5846, 0.6047], ["Zr", 0.5351, 0.6554, 0.792], ["Si", 0.163, 0.3434, 0.0309], ["O", 0.4733, 0.016, 0.0338], ["Zr", 0.7805, 0.7972, 0.1677], ["Zr", 0.0345, 0.3253, 0.2753], ["N", 0.1414, 0.0206, 0.0703], ["Zr", 0.9649, 0.1081, 0.0976], ["O", 0.1545, 0.6307, 0.7318], ["O", 0.0608, 0.0375, 0.5016], ["Zr", 0.5151, 0.2099, 0.4312], ["Zr", 0.4776, 0.813, 0.5661], ["N", 0.9172, 0.5692, 0.5008], ["N", 0.9368, 0.4781, 0.2299], ["O", 0.868, 0.2192, 0.2204], ["N", 0.9204, 0.843, 0.5169], ["Zr", 0.1967, 0.7917, 0.7954], ["Si", 0.3342, 0.0405, 0.7405], ["O", 0.6501, 0.9354, 0.5588], ["O", 0.5891, 0.4224, 0.1237], ["Si", 0.5583, 0.5829, 0.4604], ["O", 0.5204, 0.4427, 0.4991], ["O", 0.7639, 0.247, 0.8269], ["Zr", 0.2562, 0.2844, 0.7385], ["Si", 0.8113, 0.2124, 0.3595], ["O", 0.3581, 0.7354, 0.6841], ["Si", 0.6871, 0.9827, 0.4146], ["Zr", 0.7841, 0.4401, 0.8373], ["Zr", 0.9859, 0.4142, 0.5608], ["O", 0.7556, 0.6271, 0.1384], ["O", 0.4215, 0.1304, 0.8209], ["N", 0.5666, 0.8336, 0.7597], ["O", 0.6049, 0.8652, 0.144], ["Si", 0.8151, 0.1105, 0.824], ["O", 0.9077, 0.396, 0.7152], ["N", 0.2261, 0.2599, 0.9235], ["Zr", 0.9661, 0.9445, 0.3734], ["N", 0.2236, 0.1235, 0.6766], ["N", 0.1559, 0.9144, 0.3035], ["O", 0.6922, 0.2967, 0.3504], ["O", 0.4225, 0.6504, 0.4573], ["Si", 0.1832, 0.0422, 0.2208], ["O", 0.08, 0.1368, 0.2694], ["O", 0.3811, 0.8798, 0.4148], ["O", 0.8746, 0.0792, 0.9527], ["O", 0.4041, 0.4929, 0.9861], ["Zr", 0.8634, 0.7428, 0.8681], ["O", 0.1412, 0.487, 0.0132], ["O", 0.639, 0.4124, 0.7042], ["Zr", 0.4657, 0.9593, 0.2179], ["O", 0.9488, 0.7326, 0.0466], ["O", 0.1067, 0.4317, 0.3989], ["O", 0.9229, 0.9411, 0.176], ["O", 0.8076, 0.8453, 0.719], ["O", 0.345, 0.1449, 0.4534], ["N", 0.8121, 0.0674, 0.4042]]}, "structure_after_r2scan": {"lattice_angstrom": [[10.933, -0.35, -0.027], [-0.35, 11.201, -0.238], [-0.027, -0.238, 11.084]], "sites_fractional": [["O", 0.6042, 0.212, 0.5917], ["Si", 0.4948, 0.4155, 0.6511], ["Zr", 0.9996, 0.9502, 0.6621], ["O", 0.3263, 0.8254, 0.1503], ["Si", 0.6801, 0.9192, 0.7105], ["O", 0.827, 0.4334, 0.033], ["O", 0.2833, 0.9353, 0.8488], ["Si", 0.5052, 0.3797, 0.0144], ["O", 0.1664, 0.8731, 0.6255], ["O", 0.4216, 0.2974, 0.6967], ["Zr", 0.1351, 0.8225, 0.0986], ["O", 0.1675, 0.3882, 0.6339], ["N", 0.6831, 0.0473, 0.7948], ["O", 0.7441, 0.8434, 0.9863], ["Zr", 0.7941, 0.7191, 0.4818], ["Zr", 0.9803, 0.565, 0.0683], ["O", 0.3981, 0.9643, 0.6233], ["O", 0.7146, 0.8565, 0.3568], ["Zr", 0.2421, 0.0018, 0.4956], ["O", 0.199, 0.7238, 0.9488], ["O", 0.5927, 0.3351, 0.9095], ["Zr", 0.3085, 0.0888, 0.9901], ["O", 0.2405, 0.3372, 0.1726], ["O", 0.0227, 0.8305, 0.8082], ["N", 0.5712, 0.0509, 0.3517], ["O", 0.927, 0.5853, 0.8929], ["O", 0.384, 0.5958, 0.1895], ["O", 0.4327, 0.2576, 0.0663], ["O", 0.9307, 0.3085, 0.4441], ["O", 0.0351, 0.2892, 0.0866], ["Zr", 0.7433, 0.4667, 0.211], ["Zr", 0.3212, 0.6094, 0.0295], ["Zr", 0.0292, 0.6252, 0.3563], ["O", 0.6582, 0.5674, 0.357], ["O", 0.4028, 0.5202, 0.6847], ["N", 0.6081, 0.6692, 0.5705], ["O", 0.441, 0.3172, 0.3066], ["Zr", 0.3047, 0.7116, 0.2974], ["O", 0.9325, 0.0985, 0.7394], ["Zr", 0.5881, 0.2048, 0.7668], ["O", 0.9084, 0.7534, 0.3133], ["O", 0.1933, 0.6832, 0.4429], ["N", 0.1361, 0.6658, 0.1922], ["N", 0.3272, 0.1081, 0.196], ["O", 0.4644, 0.7053, 0.9341], ["Zr", 0.5617, 0.8681, 0.9576], ["Si", 0.3624, 0.2596, 0.1987], ["O", 0.7094, 0.6294, 0.8479], ["Zr", 0.2532, 0.5574, 0.5623], ["Zr", 0.548, 0.6438, 0.7669], ["Si", 0.167, 0.3373, 0.0353], ["O", 0.4709, 0.0015, 0.0349], ["Zr", 0.7751, 0.8062, 0.174], ["Zr", 0.0451, 0.3405, 0.2881], ["N", 0.1344, 0.0185, 0.0755], ["Zr", 0.9589, 0.1109, 0.1091], ["O", 0.1242, 0.6097, 0.6709], ["O", 0.0646, 0.0457, 0.5093], ["Zr", 0.5228, 0.2146, 0.4288], ["Zr", 0.4708, 0.8058, 0.5573], ["N", 0.9091, 0.5865, 0.5004], ["N", 0.9492, 0.483, 0.2394], ["O", 0.877, 0.2264, 0.2363], ["N", 0.9114, 0.8592, 0.5247], ["Zr", 0.1872, 0.7649, 0.7641], ["Si", 0.3319, 0.0223, 0.7407], ["O", 0.6472, 0.9332, 0.5614], ["O", 0.5872, 0.4347, 0.1251], ["Si", 0.5538, 0.5666, 0.4593], ["O", 0.5175, 0.4274, 0.5059], ["O", 0.7733, 0.2581, 0.8169], ["Zr", 0.2388, 0.2689, 0.7417], ["Si", 0.8182, 0.2216, 0.3741], ["O", 0.3448, 0.7215, 0.6584], ["Si", 0.6876, 0.9886, 0.4221], ["Zr", 0.7779, 0.4498, 0.8565], ["Zr", 0.9853, 0.4448, 0.5787], ["O", 0.7752, 0.6298, 0.1445], ["O", 0.4262, 0.1113, 0.8266], ["N", 0.5612, 0.8299, 0.7587], ["O", 0.5875, 0.848, 0.1512], ["Si", 0.8216, 0.125, 0.8276], ["O", 0.8915, 0.4259, 0.7194], ["N", 0.2224, 0.245, 0.9287], ["Zr", 0.9609, 0.9539, 0.3798], ["N", 0.2216, 0.1018, 0.6834], ["N", 0.1561, 0.9307, 0.3107], ["O", 0.6984, 0.2988, 0.3587], ["O", 0.4174, 0.6211, 0.4375], ["Si", 0.1811, 0.0521, 0.2259], ["O", 0.0884, 0.1522, 0.2756], ["O", 0.3995, 0.8609, 0.3922], ["O", 0.8615, 0.1001, 0.9642], ["O", 0.4061, 0.4658, 0.9623], ["Zr", 0.8644, 0.7521, 0.8798], ["O", 0.153, 0.4797, 0.0108], ["O", 0.6187, 0.4537, 0.7228], ["Zr", 0.4627, 0.957, 0.223], ["O", 0.9571, 0.7592, 0.0512], ["O", 0.1261, 0.4632, 0.4186], ["O", 0.8917, 0.9627, 0.194], ["O", 0.8073, 0.854, 0.7309], ["O", 0.3498, 0.1387, 0.4548], ["N", 0.8145, 0.0812, 0.4231]]}, "run_times": ["r²SCAN and HSE06 on the channel's crystal in our DFT code (4 atoms): 11 s on 16 vCPUs (Intel Xeon).", "melt, quench and vibrations of the glass with PET-MAD, 6 runs (104 atoms): 2,156 to 2,627 s each on 4 vCPUs (AMD EPYC).", "r²SCAN relaxation of the glass in our DFT code, 6 runs (104 atoms): 199 to 451 s each on 16 vCPUs (AMD EPYC, Intel Xeon).", "levels of the glass in our DFT code, once with HSE06 and twice with dielectric-dependent PBE0, 6 runs (104 atoms): 193 to 361 s each on 16 vCPUs (AMD EPYC, Intel Xeon).", "melt and quench of the insulator on the channel with PET-MAD, 10 runs (289 atoms): 654 to 1,839 s each on 16 vCPUs (AMD EPYC, Intel Xeon).", "r²SCAN relaxation of the stack in our DFT code, 10 runs (379 atoms): 376 to 595 s each on 16 vCPUs (AMD EPYC, Intel Xeon)."]}